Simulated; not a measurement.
{"material": "amorphous SiO₂/largely crystalline HfO₂ with an oxide layer of 75% Sr and 25% Mo", "family": "dipole layers between amorphous silica and largely crystalline hafnia", "design": {"dopant": "Sr", "codopant": "Mo", "share": 25}, "added_cations_1e14_per_cm2": {"Mo": 1.81, "Sr": 5.44}, "method": "Learned potentials made this structure. NEP89 quenched the two films, and PET-MAD relaxed them, and then, with every mass set to 25 u, melted the middle of the stack at 5000 K, held it at 3200 K for 4.5 ps, cooled it to 1400 K in 9 ps and then to 100 K, and relaxed it. r²SCAN at 500 eV (PAW, Γ point, dipole correction) then relaxed it for up to 12 steps, towards 0.12 eV/Å. Atoms tagged 0 stayed where the potentials put them, and those tagged 2 moved as one body. The undoped stacks' and crystalline oxides' values were calculated beforehand in the DFT code, with the same PAW files. A threshold shift is the vacuum step of a blank, which is the same stack with a layer of HfO₂, less this stack's.", "check_against_measurements": "This method missed its check: for six elements, differences between mean shifts were 0.32 V off, where 0.25 was allowed and predicting no change gives 0.44. That supports a large change's direction, and not its size. The other quantities are unchecked. No measured shift was compared for Mo. Measured with Sr alone, in other stacks: the most negative of five caps of unknown dose (Kirsch et al., Applied Physics Letters, 2008), whose shifts were 0.25 to 0.6 V in size (Sivasubramani et al., VLSI Symposium 2007).", "limits": "There is no silicon channel, gate metal or fixed charge, and the layer was put at the interface by hand. The potentials have no explicit long-range electrostatics. PET-MAD's energies favour large dipoles more than r²SCAN's do, so it probably exaggerates differences between layers. The slab's free faces can set its gap. The melt's height is fixed by an assumed volume for each oxide, which the added thickness mostly repeats.", "note": "This is one small glass. Its step scatters from glass to glass by 0.6 to 1.2 V, depending on the layer, so only the mean of many is a prediction. A state's shares are as the DFT code divides it among the atoms, and another division would give other shares.", "zero_of_the_shifts": "The blank only adds HfO₂ to HfO₂, which should shift nothing, yet its vacuum step lies 0.26 ± 0.05 V from that of the stack with no layer, for an unknown cause. So the zero of these shifts is unsure by about that much, and those from the blank were mostly more negative than the measured ones.", "threshold_shift_of_all_cells_V": {"mean": -0.851, "standard_error": 0.081, "cells": 127, "mean_from_the_stack_with_no_layer": -0.588}, "left_out_of_the_mean_because": "the gap was under 0.2 eV", "r2SCAN": {"vacuum_step_hafnia_less_silica_eV": -0.381, "slab_gap_eV": 0.029, "highest_filled_state_shares": {"O": 0.52, "Si": 0.47, "Hf": 0.01, "Sr": 0.0, "Mo": 0.0}, "lowest_empty_state_shares": {"O": 0.92, "Si": 0.04, "Hf": 0.03, "Sr": 0.0, "Mo": 0.0}, "threshold_shift_V": -1.208, "largest_force_left_eV_per_angstrom": 0.074, "dopants": {"Mo": {"effective_coordination_number": 4.24, "oxygen_bond_angstrom": 1.806, "share_of_its_oxygens_on_Si": 0.22, "share_of_its_oxygens_on_Hf": 0.33}, "Sr": {"effective_coordination_number": 5.24, "oxygen_bond_angstrom": 2.538, "share_of_its_oxygens_on_Si": 0.36, "share_of_its_oxygens_on_Hf": 0.48}}, "Si_O_Si_bridges": 43, "oxygens_on_one_Si": 8, "O_O_bonds": 0}, "structure_from_the_learned_potentials": {"cell_angstrom": [10.5, 10.5, 29.0], "elements": "O Si O O Si O O O O O O O Si Si O O Si Si O O Si O O O O O O Si Si O Si Si O Si Si Si O Si O O O Si Si O O O O O Si Si O O Si Si O O O O O O Si O O O O Si O O O O Si O O O O Hf O O Hf O O O O O O O Hf O O O O O O Hf O O O O Hf O O O Hf Hf O O Hf Hf O O O O O O O O Hf O Hf O Hf Hf O Hf O Hf O Hf O Hf Hf O Hf O O Hf O Hf Hf O O Hf O Hf Sr O O O O Sr O Mo Mo O O Sr O Sr O Sr Sr O O O", "tags": "11101010001001110000010010011111101100010101111100010010000101001011001012222211221111222121212211221211112221111112122212222121211121212221121111111111111111111111", "positions_angstrom": [[1.295, 3.643, 11.835], [1.984, 7.666, 11.748], [10.379, 1.831, 10.593], [10.174, 3.996, 5.019], [4.125, 0.952, 13.985], [6.128, 1.006, 5.497], [5.62, 1.32, 10.003], [4.032, 7.667, 8.12], [0.287, 7.834, 7.334], [8.171, 8.088, 7.684], [4.612, 0.584, 12.38], [9.475, 1.37, 5.41], [5.433, 10.312, 6.391], [3.256, 2.762, 8.416], [9.827, 8.479, 9.633], [9.29, 10.272, 11.392], [9.619, 8.668, 8.084], [2.504, 10.096, 6.652], [2.319, 4.42, 5.397], [2.261, 8.677, 5.85], [0.765, 8.012, 5.79], [6.881, 7.132, 9.722], [1.303, 0.606, 6.28], [10.314, 9.224, 5.179], [8.306, 7.821, 11.768], [5.412, 8.695, 6.073], [7.575, 3.194, 5.321], [2.209, 4.62, 12.802], [5.22, 0.049, 10.979], [5.696, 7.274, 12.158], [6.742, 7.892, 11.188], [8.845, 1.24, 10.761], [10.262, 4.236, 9.62], [4.936, 7.294, 6.816], [4.979, 3.917, 13.865], [0.734, 3.2, 10.404], [6.409, 2.52, 7.623], [6.594, 1.3, 8.684], [6.242, 6.45, 7.263], [2.019, 2.906, 9.455], [8.523, 5.543, 8.242], [9.524, 8.675, 11.193], [10.264, 0.127, 6.064], [8.104, 1.161, 9.297], [1.603, 4.645, 14.296], [2.746, 8.579, 12.79], [6.528, 9.09, 18.138], [6.516, 9.544, 11.053], [9.132, 2.937, 5.727], [0.816, 5.0, 5.651], [6.099, 10.469, 7.874], [2.319, 7.854, 10.149], [6.217, 2.586, 5.998], [9.75, 4.507, 8.116], [1.987, 6.1, 12.129], [9.269, 3.171, 7.331], [0.504, 5.069, 7.249], [4.152, 6.164, 5.939], [0.719, 6.55, 5.087], [4.151, 9.629, 10.171], [3.755, 4.588, 6.17], [3.762, 4.158, 12.744], [2.544, 9.824, 8.245], [3.454, 4.271, 7.734], [0.381, 8.171, 11.918], [7.463, 6.754, 8.256], [4.785, 2.39, 14.473], [9.141, 4.584, 12.944], [3.888, 0.28, 6.25], [4.923, 3.544, 5.671], [3.298, 8.705, 9.178], [9.679, 10.195, 7.526], [1.164, 9.434, 18.378], [2.818, 2.453, 21.961], [0.092, 2.444, 22.156], [4.222, 7.694, 22.451], [2.85, 0.696, 23.912], [8.102, 0.696, 23.913], [0.037, 4.154, 18.621], [1.544, 4.147, 20.032], [0.086, 5.941, 22.16], [8.096, 4.195, 23.927], [1.49, 0.787, 20.016], [6.691, 4.216, 20.253], [1.314, 2.487, 18.062], [1.516, 7.675, 20.092], [9.469, 4.191, 22.452], [2.846, 4.193, 23.922], [0.411, 0.69, 23.971], [7.896, 2.106, 11.706], [2.81, 5.939, 21.964], [1.213, 5.939, 18.248], [8.059, 5.939, 21.966], [7.835, 5.972, 19.895], [8.069, 2.455, 21.966], [0.093, 9.439, 22.152], [9.09, 5.805, 18.319], [3.91, 9.149, 18.236], [1.56, 2.444, 23.544], [8.099, 7.692, 23.917], [4.013, 7.648, 20.352], [5.658, 7.699, 23.981], [5.268, 7.682, 18.722], [0.019, 0.712, 18.66], [9.316, 2.435, 18.456], [4.015, 2.84, 18.11], [4.222, 4.195, 22.451], [6.811, 2.447, 23.548], [5.339, 9.444, 22.16], [7.975, 6.089, 15.42], [9.268, 4.241, 20.322], [9.189, 9.479, 18.304], [9.257, 7.633, 20.246], [3.965, 5.906, 18.3], [8.033, 3.218, 15.164], [0.408, 7.692, 23.976], [5.329, 4.283, 18.745], [5.662, 0.695, 23.974], [9.474, 7.69, 22.448], [5.655, 4.195, 23.98], [7.727, 9.521, 19.719], [4.228, 0.697, 22.448], [2.847, 7.692, 23.919], [6.806, 5.944, 23.552], [5.343, 2.448, 22.158], [7.828, 2.483, 19.782], [5.335, 5.947, 22.165], [2.686, 9.495, 19.783], [2.816, 9.442, 21.963], [2.577, 5.944, 19.853], [0.054, 7.702, 18.634], [9.229, 0.661, 20.317], [1.559, 9.44, 23.544], [10.258, 0.522, 16.515], [8.068, 9.442, 21.964], [2.755, 2.421, 19.725], [0.405, 4.191, 23.978], [9.479, 0.691, 22.446], [6.809, 9.444, 23.546], [3.933, 0.719, 20.284], [7.803, 9.55, 15.802], [1.555, 5.939, 23.548], [6.782, 0.818, 19.548], [8.108, 4.726, 16.669], [1.02, 0.095, 12.775], [2.526, 1.221, 14.076], [4.672, 10.287, 14.947], [6.868, 3.259, 17.885], [10.107, 4.325, 16.563], [0.584, 2.469, 15.353], [6.441, 3.828, 13.142], [9.492, 9.441, 15.999], [8.267, 3.165, 13.368], [9.636, 1.956, 13.528], [4.752, 5.022, 15.02], [2.859, 4.647, 16.449], [10.182, 7.805, 16.542], [5.368, 0.581, 17.331], [4.023, 4.2, 20.355], [10.033, 6.437, 14.357], [4.778, 7.946, 14.129], [6.692, 7.687, 20.207], [10.099, 9.287, 14.346], [6.5, 5.955, 18.218]]}, "structure_after_r2SCAN": {"cell_angstrom": [10.5, 10.5, 29.0], "elements": "O Si O O Si O O O O O O O Si Si O O Si Si O O Si O O O O O O Si Si O Si Si O Si Si Si O Si O O O Si Si O O O O O Si Si O O Si Si O O O O O O Si O O O O Si O O O O Si O O O O Hf O O Hf O O O O O O O Hf O O O O O O Hf O O O O Hf O O O Hf Hf O O Hf Hf O O O O O O O O Hf O Hf O Hf Hf O Hf O Hf O Hf O Hf Hf O Hf O O Hf O Hf Hf O O Hf O Hf Sr O O O O Sr O Mo Mo O O Sr O Sr O Sr Sr O O O", "tags": "11101010001001110000010010011111101100010101111100010010000101001011001012222211221111222121212211221211112221111112122212222121211121212221121111111111111111111111", "positions_angstrom": [[1.415, 3.547, 11.729], [1.986, 7.631, 11.678], [10.408, 1.773, 10.516], [10.174, 3.996, 5.019], [4.202, 1.034, 13.879], [6.128, 1.006, 5.497], [5.608, 1.337, 9.981], [4.032, 7.667, 8.12], [0.287, 7.834, 7.334], [8.171, 8.088, 7.684], [4.632, 0.597, 12.306], [9.475, 1.37, 5.41], [5.433, 10.312, 6.391], [3.333, 2.801, 8.457], [9.832, 8.463, 9.63], [9.315, 10.249, 11.37], [9.619, 8.668, 8.084], [2.504, 10.096, 6.652], [2.319, 4.42, 5.397], [2.261, 8.677, 5.85], [0.765, 8.012, 5.79], [6.877, 7.124, 9.714], [1.303, 0.606, 6.28], [10.314, 9.224, 5.179], [8.3, 7.81, 11.764], [5.412, 8.695, 6.073], [7.575, 3.194, 5.321], [2.324, 4.592, 12.628], [5.248, 0.036, 10.928], [5.666, 7.304, 12.112], [6.749, 7.891, 11.162], [8.87, 1.195, 10.707], [10.282, 4.214, 9.614], [4.936, 7.294, 6.816], [5.101, 3.993, 13.607], [0.752, 3.142, 10.33], [6.409, 2.52, 7.623], [6.594, 1.3, 8.684], [6.242, 6.45, 7.263], [1.99, 2.808, 9.324], [8.523, 5.543, 8.242], [9.526, 8.648, 11.185], [10.264, 0.127, 6.064], [8.106, 1.116, 9.261], [1.784, 4.636, 14.139], [2.737, 8.522, 12.749], [6.805, 9.195, 17.93], [6.546, 9.548, 11.001], [9.132, 2.937, 5.727], [0.816, 5.0, 5.651], [6.099, 10.469, 7.874], [2.301, 7.871, 10.098], [6.217, 2.586, 5.998], [9.75, 4.507, 8.116], [2.0, 6.047, 11.96], [9.269, 3.171, 7.331], [0.504, 5.069, 7.249], [4.152, 6.164, 5.939], [0.719, 6.55, 5.087], [4.164, 9.618, 10.151], [3.755, 4.588, 6.17], [3.883, 4.178, 12.483], [2.544, 9.824, 8.245], [3.454, 4.271, 7.734], [0.382, 8.095, 11.884], [7.463, 6.754, 8.256], [4.861, 2.496, 14.295], [9.28, 4.597, 12.745], [3.888, 0.28, 6.25], [4.923, 3.544, 5.671], [3.305, 8.706, 9.155], [9.679, 10.195, 7.526], [1.471, 9.474, 18.077], [3.141, 2.504, 21.686], [0.415, 2.496, 21.881], [4.545, 7.746, 22.176], [3.173, 0.748, 23.637], [8.424, 0.748, 23.637], [0.306, 4.221, 18.351], [1.826, 4.21, 19.75], [0.409, 5.993, 21.885], [8.419, 4.247, 23.652], [1.815, 0.826, 19.735], [6.982, 4.285, 19.997], [1.6, 2.56, 17.776], [1.797, 7.722, 19.801], [9.792, 4.243, 22.176], [3.169, 4.245, 23.647], [0.734, 0.741, 23.696], [7.924, 2.093, 11.624], [3.132, 5.99, 21.689], [1.516, 5.983, 17.947], [8.382, 5.991, 21.691], [8.141, 6.027, 19.654], [8.391, 2.507, 21.691], [0.415, 9.491, 21.877], [9.397, 5.896, 18.082], [4.232, 9.198, 17.955], [1.882, 2.496, 23.268], [8.421, 7.744, 23.642], [4.303, 7.702, 20.055], [5.98, 7.751, 23.706], [5.577, 7.705, 18.461], [0.323, 0.769, 18.366], [9.609, 2.48, 18.184], [4.309, 2.897, 17.856], [4.545, 4.247, 22.176], [7.133, 2.499, 23.273], [5.661, 9.495, 21.884], [8.157, 6.193, 15.196], [9.558, 4.285, 20.036], [9.476, 9.521, 18.051], [9.544, 7.71, 19.976], [4.275, 5.961, 18.026], [8.079, 3.323, 14.99], [0.73, 7.744, 23.701], [5.619, 4.332, 18.501], [5.985, 0.747, 23.699], [9.797, 7.742, 22.173], [5.978, 4.247, 23.705], [8.051, 9.556, 19.515], [4.55, 0.749, 22.172], [3.169, 7.744, 23.644], [7.129, 5.996, 23.276], [5.666, 2.5, 21.883], [8.132, 2.558, 19.533], [5.658, 5.999, 21.89], [2.97, 9.514, 19.501], [3.139, 9.494, 21.688], [2.871, 6.004, 19.582], [0.325, 7.735, 18.344], [9.548, 0.701, 20.028], [1.881, 9.491, 23.268], [10.504, 0.552, 16.259], [8.391, 9.494, 21.689], [3.026, 2.51, 19.442], [0.727, 4.243, 23.702], [9.802, 0.743, 22.171], [7.131, 9.496, 23.27], [4.236, 0.761, 19.971], [7.945, 9.738, 15.654], [1.877, 5.991, 23.272], [7.086, 0.859, 19.408], [8.296, 4.834, 16.468], [1.13, 0.119, 12.599], [2.604, 1.266, 13.963], [4.787, 10.399, 14.852], [7.141, 3.266, 17.667], [10.276, 4.408, 16.301], [0.734, 2.539, 15.134], [6.554, 3.884, 12.902], [9.639, 9.514, 15.775], [8.371, 3.208, 13.204], [9.714, 1.988, 13.389], [4.89, 5.138, 14.729], [3.11, 4.625, 16.231], [10.347, 7.863, 16.274], [5.749, 0.723, 17.036], [4.305, 4.253, 20.074], [10.234, 6.477, 14.111], [4.772, 7.987, 14.074], [6.979, 7.717, 19.931], [10.159, 9.347, 14.103], [6.821, 5.978, 17.914]]}, "run_times": ["melt and quench of 2 cells with the learned potential PET-MAD, 64 runs (164 atoms): 2,013 to 4,847 s each on 4 vCPUs (AMD EPYC, Intel Xeon).", "r²SCAN relaxation, 128 runs (164 atoms): 104 to 1,006 s each on 16 vCPUs (AMD EPYC, Intel Xeon).", "HSE06 single point, 4 runs (164 atoms): 482 to 941 s each on 16 vCPUs (AMD EPYC, Intel Xeon)."]}